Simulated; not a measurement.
{"film": "amorphous In–Ga–Zn oxide (In:Ga:Zn = 1:2:1)", "defect": "one added H", "series": "Added H atoms in amorphous In–Ga–Zn oxide (In:Ga:Zn = 1:2:1), from site to site", "method": "Plane-wave PAW DFT in our DFT code, at the one k-point (¼, ¼, ¼) and at the film's own fixed lattice. r²SCAN found the structures, with the middle of a smooth cutoff at 330 eV in the searches and then at 540 eV. HSE06, DD-PBE0 and HISS are single points at those structures, at 510 eV. DD-PBE0 has 1/ε∞ = 0.287 of exact exchange, by the film's calculated ε∞, and HISS is a double range-separated hybrid. An even number of electrons was relaxed without spin, and then tested for a lower magnetic state in r²SCAN, but in the hybrids only at saddles with a narrow gap. \"HSE06, relaxed\" is no single point, but has each structure converged again in HSE06. At each charge DFT relaxed starting structures about the site, and for a full shell that stayed there a learned potential proposed more. The lowest form at the site was taken, which needn't be the lowest in the cell. Where hops were searched, it then settled, step by step, into any lower minimum that it reaches with its electrons kept, either over less than 0.2 eV or, if that minimum is no hop away, by a way no higher than its lowest hop. Values are for the settled form unless they say otherwise. H was searched throughout one sphere, of radius 3.5 Å about an O, so its forms lie at different places. At +1 it's a hydroxyl. At −1 it was searched as H⁻ on metal, and separately as a hydroxyl beside two electrons that metals trap within 4.2 Å of the H, and a level takes the lower of those in each method unless it says otherwise. That second search mostly began by drawing two metals together as the O between them made way. It had no learned potential, hops or settling, so how fast its form arises is unknown, and charge 0 wasn't started from it. A hop moves an O or H by over 1.5 Å to another site, or changes what an H is bonded to. It keeps any trapped electrons at every minimum and saddle on its way, and in r²SCAN has a barrier back of at least 0.15 eV. Its barrier is r²SCAN's highest saddle over the start, with no zero-point energy or correction for images. Where it has several, those within 0.1 eV of that one were tested too, and some lower ones, as where its prefactor is large. Its rate adds the waiting time over any of them that lengthens the wait by a quarter or more in some method. An untested one may still be the slowest. A rate is along that one way, and counts no time in any minimum but the start. A hop's end may fall further. A single hop may be undone, so these aren't the activation energies of diffusion. Climbing-image nudged elastic bands (NEBs) ran towards the likeliest neighbouring minima. A saddle was sought at each hump, and any that converged was relaxed down both sides, until saddles, or NEBs with no hump, joined the two ends, or a few rounds had run. The lowest hops found are given, with each sort of end in turn. Rates are from harmonic transition-state theory with quantum modes and no thermal expansion, times Skodje and Truhlar's tunnelling factor for a parabolic barrier. A prefactor is one saddle's rate divided by exp(−barrier/kT), so it includes the zero-point energy, which the barrier leaves out. Every method's rate has r²SCAN's prefactor, in which any other mode within 15 cm⁻¹ of zero counts as 15. The modes are the whole cell's, at the lower cutoff. Structures and charges are r²SCAN's. In, Ga and Zn count as bonded to O within 2.65, 2.35 and 2.5 Å, and to H within 2.45, 2.2 and 2.25. A bond to O is broken or made if it passes that by 0.15 Å on both sides. Coordinates are in Å from the O, the vacant site, the H or the middle of two H.", "film's_making": "The film is modelled by 8 cubic, periodic and stoichiometric cells of 171 atoms, with no surface and no hydrogen of their own. A learned potential cooled each from a melt, at 10 K/ps from 1,900 to 700 K, at no pressure. r²SCAN relaxed the cells to zero pressure, though a cube keeps a shear stress of about 1 GPa, and aged them: it put a vacancy (neutral, and +2) or a proton at each O, or a hydride beside each metal atom, relaxed, undid that and relaxed again, and kept any form that was over 0.04 eV lower with no O–O or metal–metal bond. A wider search can still find lower ones. A sputtered or ALD film isn't made so, and its structure may differ.", "known_errors": "At 34 sites r²SCAN's search was repeated with twice the effort and another seed. Of their 50 lowest barriers, 37 stayed within 0.05 eV. The rest moved by a median of 24%, and three several-fold, mostly as the defect began in another form. At the full cutoff and with opposite finite differences, 12 hops' r²SCAN prefactors moved by 0.08 of a decade (root mean square; 20%), but the harmonic approximation itself wasn't tested. Converged again in cells eight times as large, in r²SCAN at the lower cutoff, 61 barriers moved by 0.10 eV (root mean square; 12% of their mean), and most where the defect rearranges the film widely. Nine more had saddles whose filled level lay over r²SCAN's conduction edge or within 0.3 eV of it, and at least four of those ionised. Even with their electrons kept at the defect, the nine fell by 25% on average (17% in HSE06 at those structures), and two by over 75%. At the same structures, 31 r²SCAN barriers differed in VASP by 0.05 eV (root mean square; 6%). Against the RPA at the same structures, 36 barriers of defects with H were on average 12% lower in r²SCAN, and 7 to 8% in HSE06 and DD-PBE0, while HISS's scattered by 12%. For 24 of bare vacancies, the root mean square difference was 5% in HSE06 and DD-PBE0, 10% in r²SCAN and 14% in HISS. ", "lab_check": "We found no measurement of single hops in a film, or of H⁻'s, so only H⁺'s long-range diffusion was tested. For H⁺ in crystalline In₂O₃, HSE06's diffusivity at 450 °C was 6 times the measured one, within our bar of 30 times, but its activation energy was 44% (0.21 eV) too high, which misses our bar of 25%. In amorphous InGaZnO₄, HSE06's diffusivity (a geometric mean of eight cells) was off from four measured ones by a factor of 12 (from the logarithms' root mean square), within the bar of 30, being about 12 times too low at 100 °C and 19 times too high at 400. Its activation energy was 54% (0.44 eV) over the slope through those four, which misses the bar of 25%, and the other methods' were 46 to 68% over. The search was widened after the first comparison, in which HSE06 had a factor of 14 and 61%. The four are from one study, by way of a later paper's figure, of films rich in H whose ratio we took to be 1:1:1, and don't lie on one line: deuterium's slope up to 200 °C is 0.89 eV, and H's from 300 °C is 1.29. In crystalline ZnO, where we set no bar as measured slopes disagree, HSE06's diffusivity at 300 °C was about 85 times two measured ones, which traps may lower. Models of films' anneals and transistors' drift that were built on like calculations have missed their tests against measurements.", "cell": {"atoms": "In18 Ga36 Zn18 O99", "side_Å": 12.88, "film's_density_g/cm³": 5.66}, "site": "cell 2, site 126, an O that was chosen at random, apart from its cell's others", "charges": [{"charge": "+1", "start": {"hydrogen_is": "a hydroxyl", "hydrogen": [{"nearest_O_Å": 0.967, "next_O_Å": 2.31, "between_those_O_Å": 3.2, "nearest_O's_metals": "In at 2.12 Å (6 O), In at 2.31 Å (6 O)", "Bader_charge_e": 0.58}]}, "search": "15 relaxations at neighbouring places, 44 NEBs and 48 saddles", "hops": [{"hop": "the proton moves to another O", "found_by": "the search from cell 2, site 124, which reached this same start", "saddles_on_the_way": 8, "at_the_highest": "H turns on its O", "H_moves_Å": [5.17], "film's_change": {"furthest_move": "O by 1.33 Å", "move_over_0.5_Å": "5 O and 1 Zn", "bonds_broken": "3 In–O, 1 Ga–O and 1 Zn–O", "bonds_made": "2 In–O, 4 Ga–O and 3 Zn–O"}, "saddle": {"its_unstable_mode_moves_most": "H", "hydrogen": [{"nearest_O_Å": 0.964, "next_O_Å": 1.88, "between_those_O_Å": 2.72, "nearest_O's_metals": "Zn at 1.93 Å (4 O), In at 2.29 Å (6 O)", "Bader_charge_e": 0.57}], "atoms_within_3.5_Å_of_the_moving_H_xyz": "H 0.00 0.00 0.00; O 0.89 0.28 0.22; O -1.58 0.50 -0.88; O -0.61 -1.95 -0.31; Ga -0.62 -0.80 -1.85; Zn 0.46 1.31 1.80; O 0.87 -0.05 -2.65; In -2.55 0.69 0.96; In 2.44 0.88 -1.35; Ga 2.49 -0.98 1.43; Ga 0.75 -2.97 0.39; O -1.31 1.70 2.42; O 1.85 0.32 2.70; O 1.16 -2.34 2.08; O 2.44 -2.30 -0.06; O 3.37 0.45 0.46; Ga -2.27 -2.58 0.26", "imaginary_wavenumber_cm⁻¹": 427}, "end": {"hydrogen_is": "a hydroxyl", "hydrogen": [{"nearest_O_Å": 0.972, "next_O_Å": 1.92, "between_those_O_Å": 2.5, "nearest_O's_metals": "Zn at 1.92 Å (4 O), In at 2.23 Å (7 O), Ga at 2.31 Å (5 O)", "Bader_charge_e": 0.59}]}, "end_over_the_start_eV": {"r²SCAN": 0.58, "HSE06": 0.62, "DD-PBE0": 0.65, "HISS": 0.78, "HSE06, relaxed": 0.6}, "barrier_eV": {"r²SCAN": 1.06, "HSE06": 1.12, "DD-PBE0": 1.16, "HISS": 1.32, "HSE06, relaxed": 1.1}, "barrier's_range_across_methods": {"eV": 0.26, "percent_of_their_mean": 22}, "zero-point_change_eV": -0.05, "other_saddles_that_slow_it": [{"over_r²SCAN's_highest_eV": {"r²SCAN": -0.1, "HSE06": -0.15, "DD-PBE0": -0.18, "HISS": -0.26}, "imaginary_wavenumber_cm⁻¹": 477, "zero-point_change_eV": -0.04, "prefactor_THz": {"100 °C": 17.0, "250 °C": 14.0, "400 °C": 12.0}}, {"over_r²SCAN's_highest_eV": {"r²SCAN": -0.11, "HSE06": -0.11, "DD-PBE0": -0.12, "HISS": -0.1}, "imaginary_wavenumber_cm⁻¹": 53, "zero-point_change_eV": -0.03, "prefactor_THz": {"100 °C": 2.7, "250 °C": 2.3, "400 °C": 2.1}}, {"over_r²SCAN's_highest_eV": {"r²SCAN": -0.11, "HSE06": -0.17, "DD-PBE0": -0.19, "HISS": -0.24}, "imaginary_wavenumber_cm⁻¹": 674, "zero-point_change_eV": -0.13, "prefactor_THz": {"100 °C": 120.0, "250 °C": 38.0, "400 °C": 21.0}}, {"over_r²SCAN's_highest_eV": {"r²SCAN": -0.11, "HSE06": -0.14, "DD-PBE0": -0.14, "HISS": -0.15}, "imaginary_wavenumber_cm⁻¹": 33, "zero-point_change_eV": -0.04, "prefactor_THz": {"100 °C": 7.8, "250 °C": 6.1, "400 °C": 5.4}}], "rates": {"100 °C": {"prefactor_THz": 76.0, "log10_of_the_rate_per_second": {"r²SCAN": -0.9, "HSE06": -1.5, "DD-PBE0": -2.1, "HISS": -4.3, "HSE06, relaxed": -1.3}, "range_in_decades": 3.4, "H's_rate_over_D's": 1.1}, "250 °C": {"prefactor_THz": 58.0, "log10_of_the_rate_per_second": {"r²SCAN": 2.9, "HSE06": 2.4, "DD-PBE0": 2.1, "HISS": 0.5, "HSE06, relaxed": 2.6}, "range_in_decades": 2.4, "H's_rate_over_D's": 1.1}, "400 °C": {"prefactor_THz": 52.0, "log10_of_the_rate_per_second": {"r²SCAN": 4.9, "HSE06": 4.6, "DD-PBE0": 4.3, "HISS": 3.1, "HSE06, relaxed": 4.7}, "range_in_decades": 1.8, "H's_rate_over_D's": 1.1}}, "notes": ["Its rates, and H's over D's (in r²SCAN), count the other saddles given too, while the barrier and the prefactor beside them are those of r²SCAN's highest alone. A height over it is from single points at both saddles, as the search left them, with spin tested only at a narrow gap. Relaxed HSE06 takes HSE06's."]}, {"hop": "the proton moves to another O", "saddles_on_the_way": 4, "H_moves_Å": [1.97], "film's_change": {"furthest_move": "O by 1.47 Å", "move_over_0.5_Å": "7 O, 2 Zn and 1 Ga", "bonds_broken": "4 In–O, 2 Ga–O and 2 Zn–O", "bonds_made": "3 In–O, 5 Ga–O and 3 Zn–O"}, "saddle": {"its_unstable_mode_moves_most": "H", "hydrogen": [{"nearest_O_Å": 1.176, "next_O_Å": 1.31, "between_those_O_Å": 2.39, "nearest_O's_metals": "Ga at 1.90 Å (4 O), In at 2.21 Å (5 O), In at 2.26 Å (6 O)", "Bader_charge_e": 0.61}], "atoms_within_3.5_Å_of_the_moving_H_xyz": "H 0.00 0.00 0.00; O -1.06 0.44 -0.24; O 1.30 0.09 -0.14; In 0.36 1.12 -1.85; In -1.03 2.39 0.80; Ga -2.81 -0.26 -0.03; Ga 2.10 1.41 1.30; O 0.05 -0.88 -2.75; O -1.00 0.81 2.70; O 0.35 2.90 -0.78; O 1.79 -0.05 2.46; Ga 0.14 -0.60 3.05; O -0.17 -2.25 2.23; In 2.84 -0.83 -1.33; O 0.77 2.61 1.82; O -2.85 -1.35 1.47", "imaginary_wavenumber_cm⁻¹": 1040}, "end": {"hydrogen_is": "a hydroxyl", "hydrogen": [{"nearest_O_Å": 0.976, "next_O_Å": 2.2, "between_those_O_Å": 2.81, "nearest_O's_metals": "Ga at 1.97 Å (4 O), In at 2.29 Å (6 O), In at 2.32 Å (5 O)", "Bader_charge_e": 0.6}]}, "end_over_the_start_eV": {"r²SCAN": 0.94, "HSE06": 1.03, "DD-PBE0": 1.07, "HISS": 1.22, "HSE06, relaxed": 1.01}, "barrier_eV": {"r²SCAN": 1.2, "HSE06": 1.28, "DD-PBE0": 1.34, "HISS": 1.52, "HSE06, relaxed": 1.26}, "barrier's_range_across_methods": {"eV": 0.32, "percent_of_their_mean": 25}, "zero-point_change_eV": -0.16, "rates": {"100 °C": {"prefactor_THz": 3500.0, "log10_of_the_rate_per_second": {"r²SCAN": -0.6, "HSE06": -1.7, "DD-PBE0": -2.5, "HISS": -5.0, "HSE06, relaxed": -1.4}, "range_in_decades": 4.4, "H's_rate_over_D's": 4.3}, "250 °C": {"prefactor_THz": 770.0, "log10_of_the_rate_per_second": {"r²SCAN": 3.3, "HSE06": 2.6, "DD-PBE0": 2.0, "HISS": 0.2, "HSE06, relaxed": 2.8}, "range_in_decades": 3.1, "H's_rate_over_D's": 3.0}, "400 °C": {"prefactor_THz": 360.0, "log10_of_the_rate_per_second": {"r²SCAN": 5.6, "HSE06": 5.0, "DD-PBE0": 4.6, "HISS": 3.2, "HSE06, relaxed": 5.2}, "range_in_decades": 2.4, "H's_rate_over_D's": 2.4}}}, {"hop": "the proton moves to another O", "saddles_on_the_way": 4, "at_the_highest": "a rearrangement on the way", "H_moves_Å": [4.49], "film's_change": {"furthest_move": "O by 1.96 Å", "move_over_0.5_Å": "6 O, 1 Ga and 1 Zn", "bonds_broken": "3 In–O, 2 Ga–O and 1 Zn–O", "bonds_made": "2 In–O, 3 Ga–O and 2 Zn–O"}, "saddle": {"its_unstable_mode_moves_most": "O", "hydrogen": [{"nearest_O_Å": 0.977, "next_O_Å": 1.78, "between_those_O_Å": 2.63, "nearest_O's_metals": "Ga at 2.06 Å (5 O), In at 2.24 Å (5 O), In at 2.33 Å (6 O)", "Bader_charge_e": 0.56}], "moving_O's_metals": "Ga at 1.90 Å (4 O), Ga at 2.11 Å (5 O), Ga at 2.24 Å (5 O), In at 2.57 Å (7 O)", "atoms_within_3.5_Å_of_the_moving_O_xyz": "O 0.00 0.00 0.00; H -0.84 -1.52 -0.36; Ga 0.12 -0.27 -1.88; Ga -1.00 -0.95 1.59; Ga 0.65 2.12 -0.28; In 1.98 0.37 1.60; O -1.31 -2.28 0.05; O 2.37 1.11 -0.49; O 0.27 -0.32 2.73; O -0.59 1.32 -2.36; O -2.83 0.11 -0.67; O 2.61 -1.39 0.59; Ga -2.17 1.68 -1.29; O 1.11 2.36 1.57; O -1.16 2.83 -0.20; O 1.77 -0.77 -2.45; O -0.84 -1.81 -2.42; O -2.44 0.08 2.00; Ga 3.02 -0.74 -1.09", "imaginary_wavenumber_cm⁻¹": 86}, "end": {"hydrogen_is": "a hydroxyl", "hydrogen": [{"nearest_O_Å": 0.99, "next_O_Å": 1.76, "between_those_O_Å": 2.66, "nearest_O's_metals": "Ga at 1.93 Å (4 O), Ga at 2.03 Å (5 O)", "Bader_charge_e": 0.6}]}, "end_over_the_start_eV": {"r²SCAN": 0.68, "HSE06": 0.69, "DD-PBE0": 0.7, "HISS": 0.72, "HSE06, relaxed": 0.68}, "barrier_eV": {"r²SCAN": 1.61, "HSE06": 1.65, "DD-PBE0": 1.69, "HISS": 1.86, "HSE06, relaxed": 1.64}, "barrier's_range_across_methods": {"eV": 0.25, "percent_of_their_mean": 15}, "zero-point_change_eV": -0.04, "rates": {"100 °C": {"prefactor_THz": 20.0, "log10_of_the_rate_per_second": {"r²SCAN": -8.4, "HSE06": -9.0, "DD-PBE0": -9.5, "HISS": -11.8, "HSE06, relaxed": -8.8}, "range_in_decades": 3.4, "H's_rate_over_D's": 0.9}, "250 °C": {"prefactor_THz": 16.0, "log10_of_the_rate_per_second": {"r²SCAN": -2.3, "HSE06": -2.7, "DD-PBE0": -3.1, "HISS": -4.7, "HSE06, relaxed": -2.5}, "range_in_decades": 2.4, "H's_rate_over_D's": 1.0}, "400 °C": {"prefactor_THz": 15.0, "log10_of_the_rate_per_second": {"r²SCAN": 1.1, "HSE06": 0.8, "DD-PBE0": 0.5, "HISS": -0.7, "HSE06, relaxed": 0.9}, "range_in_decades": 1.9, "H's_rate_over_D's": 1.0}}}, {"hop": "the proton moves to another O", "saddles_on_the_way": 3, "H_moves_Å": [3.57], "film's_change": {"furthest_move": "O by 1.54 Å", "move_over_0.5_Å": "8 O, 3 Zn and 1 Ga", "bonds_broken": "4 In–O, 2 Ga–O and 4 Zn–O", "bonds_made": "2 In–O, 5 Ga–O and 4 Zn–O"}, "saddle": {"its_unstable_mode_moves_most": "H", "hydrogen": [{"nearest_O_Å": 1.218, "next_O_Å": 1.27, "between_those_O_Å": 2.41, "nearest_O's_metals": "Ga at 1.90 Å (4 O), In at 2.20 Å (5 O), Zn at 2.20 Å (4 O)", "Bader_charge_e": 0.6}], "atoms_within_3.5_Å_of_the_moving_H_xyz": "H 0.00 0.00 0.00; O 1.04 -0.61 -0.13; O -0.95 0.70 -0.48; In 0.12 -0.26 -2.09; O -1.05 0.70 2.12; Ga -0.64 2.20 0.91; Ga 2.59 0.24 0.57; Ga 0.30 -0.31 2.83; Zn 1.26 -2.51 0.96; O -0.10 -2.00 2.23; O 2.03 0.27 2.31; O 0.43 3.10 -0.39; O -0.53 1.57 -3.04; O -0.30 -2.26 -2.61", "imaginary_wavenumber_cm⁻¹": 1215}, "end": {"hydrogen_is": "a hydroxyl", "hydrogen": [{"nearest_O_Å": 0.978, "next_O_Å": 2.02, "between_those_O_Å": 2.98, "nearest_O's_metals": "Ga at 1.89 Å (4 O), In at 2.12 Å (5 O)", "Bader_charge_e": 0.61}]}, "end_over_the_start_eV": {"r²SCAN": 0.85, "HSE06": 0.92, "DD-PBE0": 0.94, "HISS": 1.02, "HSE06, relaxed": 0.9}, "barrier_eV": {"r²SCAN": 1.64, "HSE06": 1.7, "DD-PBE0": 1.75, "HISS": 1.94, "HSE06, relaxed": 1.68}, "barrier's_range_across_methods": {"eV": 0.3, "percent_of_their_mean": 17}, "zero-point_change_eV": -0.17, "rates": {"100 °C": {"prefactor_THz": 8800.0, "log10_of_the_rate_per_second": {"r²SCAN": -6.2, "HSE06": -7.0, "DD-PBE0": -7.7, "HISS": -10.2, "HSE06, relaxed": -6.8}, "range_in_decades": 4.0, "H's_rate_over_D's": 6.6}, "250 °C": {"prefactor_THz": 1300.0, "log10_of_the_rate_per_second": {"r²SCAN": -0.7, "HSE06": -1.2, "DD-PBE0": -1.7, "HISS": -3.5, "HSE06, relaxed": -1.1}, "range_in_decades": 2.9, "H's_rate_over_D's": 3.4}, "400 °C": {"prefactor_THz": 570.0, "log10_of_the_rate_per_second": {"r²SCAN": 2.5, "HSE06": 2.0, "DD-PBE0": 1.7, "HISS": 0.3, "HSE06, relaxed": 2.1}, "range_in_decades": 2.2, "H's_rate_over_D's": 2.6}}}]}, {"charge": "−1", "start": {"hydrogen_is": "H on metal", "hydrogen": [{"nearest_O_Å": 2.575, "its_metals": "In at 1.78 Å (4 O)", "Bader_charge_e": -0.4}]}, "search": "40 relaxations at neighbouring places, 27 NEBs and 25 saddles", "ionising": "It can give electrons to the conduction band, as it becomes a hydroxyl. In r²SCAN the lowest such way found has its top 1.26 eV over the start. That is only an upper bound, and has no rate, since the band lies well over its true edge at this k-point.", "hops": [{"hop": "H moves among the metals", "saddles_on_the_way": 1, "H_moves_Å": [1.82], "film's_change": {"furthest_move": "O by 1.39 Å", "move_over_0.5_Å": "5 O, 1 Ga and 1 Zn", "bonds_broken": "1 In–O, 4 Ga–O and 1 Zn–O", "bonds_made": "1 In–O, 2 Ga–O and 2 Zn–O"}, "saddle": {"its_unstable_mode_moves_most": "In", "hydrogen": [{"nearest_O_Å": 2.579, "its_metals": "Ga at 1.86 Å (4 O), In at 2.21 Å (4 O)", "Bader_charge_e": -0.52}], "atoms_within_3.5_Å_of_the_moving_H_xyz": "H 0.00 0.00 0.00; Ga -0.49 -0.78 1.62; In 1.02 1.38 -1.39; O -1.07 -2.27 0.58; O 1.14 -0.09 2.33; In 0.31 -2.40 -1.07; O 0.71 -0.42 -2.53; O -1.92 0.45 1.80; Zn 2.46 -0.60 0.94; O 2.64 1.05 -0.19; O 2.08 -2.04 -0.21; O 0.04 2.99 -0.59; O 0.08 2.65 2.04; O -1.41 -2.13 -2.19", "imaginary_wavenumber_cm⁻¹": 87}, "end": {"hydrogen_is": "H on metal", "hydrogen": [{"nearest_O_Å": 2.435, "its_metals": "Ga at 1.67 Å (4 O), In at 2.26 Å (5 O)", "Bader_charge_e": -0.49}]}, "end_over_the_start_eV": {"r²SCAN": 0.39, "HSE06": 0.35, "DD-PBE0": 0.35, "HISS": 0.31, "HSE06, relaxed": 0.34}, "barrier_eV": {"r²SCAN": 0.69, "HSE06": 0.68, "DD-PBE0": 0.71, "HISS": 0.75, "HSE06, relaxed": 0.67}, "barrier's_range_across_methods": {"eV": 0.08, "percent_of_their_mean": 11}, "zero-point_change_eV": -0.04, "rates": {"100 °C": {"prefactor_THz": 80.0, "log10_of_the_rate_per_second": {"r²SCAN": 4.6, "HSE06": 4.7, "DD-PBE0": 4.4, "HISS": 3.8, "HSE06, relaxed": 4.8}, "range_in_decades": 1.1, "H's_rate_over_D's": 1.2}, "250 °C": {"prefactor_THz": 66.0, "log10_of_the_rate_per_second": {"r²SCAN": 7.2, "HSE06": 7.2, "DD-PBE0": 7.0, "HISS": 6.6, "HSE06, relaxed": 7.3}, "range_in_decades": 0.8, "H's_rate_over_D's": 1.1}, "400 °C": {"prefactor_THz": 60.0, "log10_of_the_rate_per_second": {"r²SCAN": 8.6, "HSE06": 8.7, "DD-PBE0": 8.5, "HISS": 8.2, "HSE06, relaxed": 8.7}, "range_in_decades": 0.6, "H's_rate_over_D's": 1.1}}}, {"hop": "from H on metal to a hydroxyl", "saddles_on_the_way": 2, "H_moves_Å": [2.35], "film's_change": {"furthest_move": "O by 1.29 Å", "move_over_0.5_Å": "7 O", "bonds_broken": "3 In–O and 3 Ga–O", "bonds_made": "1 In–O"}, "saddle": {"its_unstable_mode_moves_most": "H", "hydrogen": [{"nearest_O_Å": 1.378, "next_O_Å": 2.83, "between_those_O_Å": 3.1, "nearest_O's_metals": "Ga at 1.87 Å (4 O), In at 2.24 Å (5 O), In at 2.31 Å (5 O)", "its_metals": "In at 1.85 Å (4 O), In at 2.29 Å (5 O)", "Bader_charge_e": -0.04}], "atoms_within_3.5_Å_of_the_moving_H_xyz": "H 0.00 0.00 0.00; O 0.26 -1.11 -0.78; In 0.52 1.72 0.43; In -1.87 -0.37 -1.27; Ga 1.86 -0.47 -1.50; In -0.23 -2.57 0.85; O 1.98 1.37 -1.47; O -2.03 -2.08 -0.09; O 2.14 1.14 1.66; O -2.34 1.65 -1.09; O 1.48 -2.09 1.82; Zn 1.87 -0.50 2.75", "imaginary_wavenumber_cm⁻¹": 1034}, "end": {"hydrogen_is": "a hydroxyl", "hydrogen": [{"nearest_O_Å": 0.985, "next_O_Å": 2.52, "between_those_O_Å": 2.67, "nearest_O's_metals": "Ga at 1.88 Å (4 O), In at 2.25 Å (5 O)", "Bader_charge_e": 0.45}], "trapped_electrons": {"of_the_highest_filled_level": "In with 4 O has 21% (and gains 0.71 e), In with 4 O has 10% (and gains 0.34 e)", "closest_of_those_metals": "In–In at 3.16 Å, against 3.65 in the perfect film"}}, "end_over_the_start_eV": {"r²SCAN": 0.72, "HSE06": 0.52, "DD-PBE0": 0.51, "HISS": 0.49}, "barrier_eV": {"r²SCAN": 1.23, "HSE06": 1.18, "DD-PBE0": 1.21, "HISS": 1.24, "HSE06, relaxed": 1.18}, "barrier's_range_across_methods": {"eV": 0.05, "percent_of_their_mean": 4}, "zero-point_change_eV": -0.03, "rates": {"100 °C": {"prefactor_THz": 210.0, "log10_of_the_rate_per_second": {"r²SCAN": -2.3, "HSE06": -1.7, "DD-PBE0": -2.0, "HISS": -2.4, "HSE06, relaxed": -1.7}, "range_in_decades": 0.7, "H's_rate_over_D's": 2.5}, "250 °C": {"prefactor_THz": 130.0, "log10_of_the_rate_per_second": {"r²SCAN": 2.2, "HSE06": 2.7, "DD-PBE0": 2.5, "HISS": 2.2, "HSE06, relaxed": 2.7}, "range_in_decades": 0.5, "H's_rate_over_D's": 1.8}, "400 °C": {"prefactor_THz": 100.0, "log10_of_the_rate_per_second": {"r²SCAN": 4.8, "HSE06": 5.2, "DD-PBE0": 5.0, "HISS": 4.8, "HSE06, relaxed": 5.2}, "range_in_decades": 0.4, "H's_rate_over_D's": 1.6}}, "notes": ["At the end, relaxing in HSE06 led to another structure, with a move of 0.5 Å, so that has no value."]}]}], "note_on_the_runs": "A run of rough relaxations has up to four, with the time of all and the steps of the longest.", "run_times": ["rough r²SCAN relaxations of a search, in our DFT code, 15 runs (172 atoms): 149 to 815 s each on 8 vCPUs (AMD EPYC).", "rough r²SCAN bands, with their saddles and descents, in our DFT code, 116 runs (172 atoms): 80 to 2,981 s each on 8 vCPUs (AMD EPYC, Intel Xeon).", "r²SCAN saddle search and single point, in our DFT code, 10 runs (172 atoms): 198 to 330 s each on 8 vCPUs (AMD EPYC, Intel Xeon).", "single points in HSE06, DD-PBE0, HISS, with the search for lower states, in our DFT code, 16 runs (172 atoms): 43 to 62 s each on one H200.", "HSE06 saddle search and single point, in our DFT code, 8 runs (172 atoms): 29 to 35 s each on one H200.", "r²SCAN relaxation and single point, in our DFT code, 9 runs (172 atoms): 221 to 282 s each on 8 vCPUs (AMD EPYC, Intel Xeon).", "HSE06 relaxation and single point, in our DFT code, 8 runs (172 atoms): 22 to 30 s each on one H200.", "the whole cell's rough r²SCAN force constants, by finite differences, in our DFT code, 11 runs (172 atoms): 177 to 227 s each on one H200.", "single points in HSE06, DD-PBE0, HISS, with the search for lower states, in our DFT code, 2 runs (172 atoms): 51 to 55 s each on one H100.", "HSE06 saddle search and single point, in our DFT code (172 atoms): 36 s on one H100.", "HSE06 relaxation and single point, in our DFT code (172 atoms): 26 s on one H100.", "the whole cell's rough r²SCAN force constants, by finite differences, in our DFT code, 5 runs (172 atoms): 191 to 281 s each on one H100.", "single points in r²SCAN, HSE06, DD-PBE0, HISS, with the search for lower states, in our DFT code, 5 runs (172 atoms): 51 to 81 s each on one H100."]}